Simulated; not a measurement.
{"formula": "InGaN2", "space_group": "I-42d", "property": "point defect", "of": {"defect": "interstitial Ga"}, "method": {"name": "r²SCAN supercell at one k-point, searched from several starting structures in PBEsol, relaxed in VASP, given its energies by single points in our DFT code, corrected for its size, and set against HSE06's band edges", "program": "VASP 6.6.1 for the supercells' structures, with our DFT code for their energies, our DFT code for the band edges and the permittivity, and pydefect 0.10.1 for the correction", "known_error": "This sort of defect wasn't checked systematically, but donors' levels deeper than 0.1 eV were 0.4 eV from measured ones on average, and anion vacancies' 0.6 eV; formation energies were 0.5 eV off for Schottky and Frenkel pairs, nearly all in halides, and a like calculation of neutral oxygen vacancies was 0.8 eV off. All those tests but the oxygen vacancies' had VASP's energies for the supercells, and not our DFT code's. The cells weren't relaxed again in our DFT code, which would usually change the energies only slightly."}, "notes": ["Charges from +3 to +1 were calculated, in a supercell of 64 atoms whose images lie 9.5 Å apart. There, at one mean-value k-point, away from Γ, VASP relaxed eight defect structures with PBEsol, and then, with r²SCAN, the best at each charge that the defect held. A relaxation stops, often at its first step in the second functional, once it is predicted to gain under 4 meV more in the first or 8 meV in the second, and that gain is counted. One that runs out of steps may have up to 50 meV left. The size correction (after Kumagai and Oba) uses a static permittivity of 12.0 to 12.3 by axis."], "caution": "Some of these results are doubtful; see the notes after them.", "values": {"host_band_gap_eV": 1.5, "stable_charges": [3, 2, 1, 0], "further_charges_may_be_stable": true, "transition_levels": [{"charges": "+3/+2", "above_valence_band_eV": 1.41, "below_conduction_band_eV": 0.09, "kind": "shallow donor"}, {"charges": "+2/+1", "above_valence_band_eV": 1.46, "below_conduction_band_eV": 0.04, "kind": "shallow donor"}, {"charges": "+1/0", "above_valence_band_eV": 1.49, "below_conduction_band_eV": 0.01, "kind": "shallow donor"}], "formation_energy_with_fermi_level_at_valence_band_top_eV": {"+3": 0.47, "+2": 1.88, "+1": 3.33, "0": 4.82}, "formation_energy_with_fermi_level_in_mid_gap_eV": 2.72, "growth_for_these_energies": {"chemical_potentials_from_elements_at_0_K_eV": {"Ga": -1.11}, "in_equilibrium_with": ["the phases into which the crystal would decompose, in its place", "elemental In", "solid GaN from the Materials Project", "solid InN from the Materials Project"]}}, "structure": {"cell": {"a": 4.771, "c": 9.364}, "sites": [["In", "4a", 0, 0, 0], ["Ga", "4b", 0, 0, 0.5], ["N", "8d", 0.2863, 0.25, 0.125]], "relaxed_in": "r²SCAN", "starting_structure": "a calculated one from the Alexandria database"}, "ground_state": {"method": "r²SCAN", "program": "our DFT code", "energy_above_hull_meV_per_atom": 33, "magnetic_order": "none"}, "notes_on_the_results": {"notes": ["Aligned by the mean electrostatic potential, HSE06's valence-band top lies 0.52 eV below r²SCAN's, and its conduction-band bottom 0.20 eV above r²SCAN's, whose gap is 0.78 eV with the supercell's settings. Unless it is said below, a deep level stays put while those edges move, so its depth changes by that edge's shift.", "The formation energies and levels are from single points in our DFT code with r²SCAN, at the same k-point, on the structures that VASP relaxed: the perfect cell's and the defect's at charges of +3 and +1. The elements' energies are our DFT code's too, as the chemical potentials are. The structures, the spins, the orbitals that decide which states count and the band masses are VASP's. So are r²SCAN's own gap and band edges above. Any other structure's energy is VASP's, plus the two codes' difference at the nearest of those charges.", "The level (+3/+2) is shallow: no deeper state of its electron was found by a search that began in PBEsol, and a hydrogen-like model with a calculated band mass of 0.11 free-electron masses binds it by roughly 0.091 eV. The level (+2/+1) is shallow: no deeper state of its electron was found by a search that began in PBEsol, and a hydrogen-like model with a calculated band mass of 0.11 free-electron masses binds it by roughly 0.04 eV. The level (+1/0) is shallow: no supercell had that charge, and a hydrogen-like model with a calculated band mass of 0.11 free-electron masses binds it by roughly 0.01 eV.", "At a charge of +3, it has 4 N at 1.93 to 1.97 Å.", "By these energies the crystal can't form from N₂ at 1000 K and 1 bar (−1.03 eV for N), so, of the growths that its competing phases allow, the one that needs the least of that gas is taken, whether or not it is the best. These energies put the crystal 33 meV per atom above its competing phases of other formulas, so it is taken as level with them, which narrows the chemical potentials' range or fixes them. From its element at 0 K, whatever else that would form, it costs 1.11 eV less.", "No run was made at a charge of 0, so a deeper state there isn't ruled out. No run was made at a negative charge, since the search stops where PBEsol shows no level of the defect's own for more electrons, so such a state isn't ruled out.", "These further numbers aren't settled. A state at a charge of +2 isn't counted, since some of the charge is in a band. If it is counted, then by r²SCAN's own states, at +3, +2 and +1, (+3/+2) lies 0.34 eV inside the conduction band. A carrier in a wide orbital is counted from its band edge there, and moves with it from r²SCAN to HSE06. The energy of so spread an electron depends on the cell. At its one k-point, the perfect crystal's lowest empty level lies 1.20 eV above the conduction-band bottom.", "The size correction reaches 2.0 eV, so the energy at a charge of +3 is less sure. Only its likeliest places were calculated, so a lower one may have been missed. Only the nearest neighbours are listed, so longer bonds may be left out.", "The remaining notes are on the crystal's structure and ground state.", "At its size, the gap in r²SCAN is typically 20 to 40% too narrow, by our tests, and can be under half the real one."]}, "run_times": {"this_property": ["Our DFT code, r²SCAN single point, 4 runs: from 7 s (8 atoms, 5×5×5 k-mesh) to 63 s (65 atoms, 1 k-point, charged cell) on 4 vCPUs, summing to 2.3 min.", "Our DFT code, HSE06 single point (8 atoms, 147 k-points): 8.5 min on 16 vCPUs (AMD EPYC).", "Our DFT code, r²SCAN single point with band energies (8 atoms, 6×6×6 k-mesh, bands at 4 k-points): 8 s on 4 vCPUs (AMD EPYC).", "Our DFT code, r²SCAN DFPT Γ-point phonons, permittivity and Born charges with their ground state (8 atoms, 400 k-points, further k-points of its own for the field's response): 30 s on 16 vCPUs (AMD EPYC).", "pydefect, finite-size charge corrections, 12 runs: 2 to 3 s each on 4 vCPUs (AMD EPYC), summing to 30 s.", "Its runs, timed or not, include those on the perfect crystal, and any on an element, but not those behind its hull of competing phases."]}}